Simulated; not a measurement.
{"formula": "CeVO4", "space_group": "I4_1/amd", "property": "the elastic constants, and the bulk, shear and Young's moduli", "method": {"name": "small strains, starting from the crystal as relaxed in BLYP", "program": "our DFT code", "run_in": "BLYP", "as_run": ["Our DFT code strained the relaxed crystal, in BLYP."], "by_quantity": ["bulk modulus: BLYP, Hill's mean"], "in_general": "The cell is strained slightly along each independent direction, its atoms are relaxed, and the elastic constants are read from the stresses, in the ground state's own method and magnetic order. The moduli are Hill's means for a dense polycrystal at 0 K. They say how a perfect crystal gives at first, and nothing of when it yields or breaks. Our DFT code, VASP or ABINIT gives the forces and stresses, and our own scripts fit the constants to them. Outside our DFT code they also relax the atoms, and they correct VASP's stress for its cutoff.", "caveats": ["The ground state's runs didn't search the filling of the open d or f shell, so a state of lower energy, perhaps with a gap, may have been missed."]}, "notes": ["Our DFT code strained the relaxed crystal, in BLYP."], "caution": "Some of these results are doubtful; see the notes after them.", "structure": {"origin_choice": 2, "cell": {"a": 7.487, "c": 6.549}, "sites": [["Ce", "4a", 0, 0.75, 0.125], ["V", "4b", 0, 0.25, 0.375], ["O", "16h", 0, 0.0709, 0.2054]], "relaxed_in": "BLYP", "starting_structure": "a measured one from the Crystallography Open Database"}, "values": {"bulk_modulus_in_GPa": 88, "shear_modulus_in_GPa": 38, "Young's_modulus_in_GPa": 101}, "notes_on_the_results": {"notes": ["Elastic constants in GPa (atoms relaxed under strains of about 2%, x along a and y in the plane of a and b): C₁₁ = 160, C₁₂ = 17.4, C₁₃ = 56.1, C₃₃ = 249, C₄₄ = 37.6, C₆₆ = 11.9.", "A polycrystal, by Hill's mean: bulk modulus 88.0 GPa, shear modulus 38.5 GPa, Young's modulus 101 GPa, Poisson's ratio 0.31. The crystal is so anisotropic that the mean is only a rough guide, since Reuss's and Voigt's bounds put the shear modulus between 30.2 and 46.8 GPa."]}, "run_times": {"this_calculation": ["Our DFT code, BLYP relaxation in a fixed cell for the elastic constants, 5 runs (12 atoms, 11×11×11 k-mesh, spin-polarised): from 35 s (3 steps) to 4.8 min (8 steps) on 16 vCPUs, summing to 14 min."]}}